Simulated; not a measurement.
{"formula": "InSbSe4", "space_group": "P2/m", "property": "lattice thermal conductivity", "of": {"temperature_K": 600}, "method": {"name": "the phonons' Boltzmann equation with three-phonon, four-phonon and isotope scattering but none by electrons, and wave-like tunnelling between branches, on forces from r²SCAN+rVV10", "program": "The DFT code, phono3py 4.13 and FourPhonon 1.3, with our own scripts for the force constants", "known_error": "In our test on six metals, against the lattice's part in published calculations that have the electrons' scattering, three came within 15% and three were about 2 to 4 times too high, and four carbides and nitrides that we checked for their high values were 4 to 9 times too high."}, "notes": ["The crystal is taken as perfectly ordered, and any mixing of its elements on one kind of site, as in a solid solution, would usually lower the conductivity, and greatly if their masses differ widely.", "The conductivity is a mean over directions, for the perfect lattice as it is at 0 K, whether or not that survives to this temperature.", "The force constants were fitted to the forces in 244 randomly displaced supercells, without the long-range forces of Born charges, which need a gap.", "Across weak bonds the value is the least sure: in three layered crystals, other random supercells moved it by 11 to 24%, and the ratio of the best direction to the worst by up to 37%.", "The strongest bonds set the cubic forces' share, which says little of a loosely held atom.", "The carriers' medians are weighted by the heat that each mode carries, and that of the free path needn't be the product of the other two. These medians follow whichever modes still carry the heat, so more scattering can raise them.", "The carriers' speed along a direction is only its part that way, and the figures that name no direction are of the mean.", "Branches are counted from the lowest at each wavevector.", "The phonons' mesh has 2,057 wavevectors, and a listed mode's share of the heat is that of all its equivalent wavevectors together. The modes nearest Γ also stand for the longer waves that the mesh misses, so their shares, and those of the lowest frequencies, depend on the mesh.", "Tunnelling between branches is in the conductivity, and is left out of the shares of the heat and of the medians.", "The grains' walls are taken to scatter every phonon. The values by axis within one grain have the bulk crystal's tunnelling.", "An element's sites are numbered in the order in which the structure lists them.", "The heat capacity and the diffusivity too are the vibrations' alone.", "The supercells' electrons are smeared by 0.2 eV, which weakens any anomaly that comes from the Fermi surface.", "Wavevectors q are in the reciprocal axes of the conventional cell.", "The values leave out spin–orbit coupling."], "caution": "Some of these results are doubtful; see the notes after them.", "values": {"conductivity_W_per_m_K": 2.2, "conductivity_by_axis_W_per_m_K": {"a": 0.52, "b": 3.2, "c": 2.8}, "isotopically_pure_conductivity_W_per_m_K": 2.2, "conductivity_in_100_nm_grains_W_per_m_K": 1.7, "conductivity_by_axis_within_one_100_nm_grain_W_per_m_K": {"a": 0.36, "b": 2.6, "c": 2.2}, "frequency_below_which_heat_is_carried_in_100_nm_grains_cm-1": {"50%": 53, "90%": 107}, "percent_of_heat_by_the_lowest_three_branches_in_100_nm_grains": 59, "lattice_thermal_diffusivity_mm2_per_s": 1.4, "isochoric_heat_capacity_MJ_per_m3_K": 1.58, "heat_carriers": {"median_free_path_nm": 12, "median_speed_km_per_s": 2.1, "median_lifetime_ps": 5.2, "percent_of_heat_capacity_that_carries_half_the_heat": 2.5}, "heat_carriers_along_the_best_direction": {"median_speed_km_per_s": 1.9, "median_lifetime_ps": 4.2, "percent_of_heat_capacity_that_carries_half_the_heat": 1.9}, "heat_carriers_along_the_worst_direction": {"median_speed_km_per_s": 1.1, "median_lifetime_ps": 21, "percent_of_heat_capacity_that_carries_half_the_heat": 0.16}, "frequency_below_which_heat_is_carried_cm-1": {"50%": 45, "90%": 99}, "percent_of_heat_by_frequency_cm-1": {"0 to 20": 15, "20 to 40": 28, "40 to 60": 21, "60 to 80": 15, "80 to 100": 11, "100 to 120": 4, "120 to 140": 2, "over 140": 4}, "percent_of_heat_by_branch": {"1": 13, "2": 21, "3": 32, "4": 17, "5": 9, "6": 2, "7 to 18": 7}, "modes_that_carry_the_most_heat": [{"branch": 3, "at": "q = (0, 1/17, 0)", "equivalent_wavevectors": 2, "frequency_cm-1": 21, "speed_km_per_s": 4.0, "lifetime_ps": 44, "percent_of_heat": 1.9}, {"branch": 3, "at": "q = (0, 0, 1/11)", "equivalent_wavevectors": 2, "frequency_cm-1": 19, "speed_km_per_s": 4.0, "lifetime_ps": 50, "percent_of_heat": 1.8}, {"branch": 3, "at": "q = (1/11, 1/17, 0)", "equivalent_wavevectors": 4, "frequency_cm-1": 23, "speed_km_per_s": 3.7, "lifetime_ps": 28, "percent_of_heat": 1.6}, {"branch": 3, "at": "q = (1/11, 0, 1/11)", "equivalent_wavevectors": 2, "frequency_cm-1": 20, "speed_km_per_s": 3.7, "lifetime_ps": 56, "percent_of_heat": 1.6}, {"branch": 3, "at": "q = (0, 1/17, 1/11)", "equivalent_wavevectors": 4, "frequency_cm-1": 28, "speed_km_per_s": 4.0, "lifetime_ps": 21, "percent_of_heat": 1.4}, {"branch": 3, "at": "q = (1/11, 1/17, −1/11)", "equivalent_wavevectors": 4, "frequency_cm-1": 29, "speed_km_per_s": 3.8, "lifetime_ps": 25, "percent_of_heat": 1.4}, {"branch": 3, "at": "q = (1/11, 0, 0)", "equivalent_wavevectors": 2, "frequency_cm-1": 11, "speed_km_per_s": 2.1, "lifetime_ps": 89, "percent_of_heat": 1.0}, {"branch": 2, "at": "q = (1/11, 1/17, 1/11)", "equivalent_wavevectors": 4, "frequency_cm-1": 17, "speed_km_per_s": 2.2, "lifetime_ps": 47, "percent_of_heat": 0.8}], "heat_capacity_weighted_anharmonic_linewidth_percent_of_frequency": 4.5, "cubic_forces_at_classical_thermal_displacements_percent_of_harmonic": 26, "four_phonon_percent_of_heat_carrying_phonons_scattering": 10, "tunnelling_percent_of_conductivity": 7}, "structure": {"cell": {"a": 6.118, "b": 3.83, "c": 6.658, "beta": 90.67}, "sites": [["In", "1a", 0, 0, 0], ["Sb", "1f", 0, 0.5, 0.5], ["Se", "2m", 0.2609, 0, 0.6635], ["Se", "2n", 0.2572, 0.5, 0.1775]], "relaxed_in": "r²SCAN+rVV10", "starting_structure": "a calculated one from the Alexandria database"}, "ground_state": {"method": "r²SCAN+rVV10", "program": "dft", "energy_above_hull_meV_per_atom": 67, "magnetic_order": "none"}, "notes_on_the_results": {"notes": ["In r²SCAN+rVV10 the crystal has no gap, or one of under 0.1 eV. Heat that electrons carry, which is most of a good metal's, is left out, and so is their scattering of phonons. In our test, InAs, InSb and black phosphorus, whose calculated gaps are under 0.1 eV, came within 13% of their measured conductivities. Cu, TiC and θ-TaN came within 15% of the lattice's part in published calculations that have that scattering, but W was 4 times as high. Al was about 2 to 3.5 times as high as published even without it. TiN, HfN, TaC and NbC, which were checked for their high values, were 4 to 9 times as high as published lattice parts.", "The conductivity would be 11% higher without four-phonon scattering, and 3% lower in the relaxation-time approximation.", "Our own correction for the longest sound waves, which phono3py's mesh samples poorly, gives 7% of the conductivity.", "Tunnelling isn't calculated again for the mean values without four-phonon scattering, with one isotope of each element and in grains, but is held at 0.14 W/(m K).", "By the fitted force constants, the lowest optical mode at Γ is 59 cm⁻¹, with 39% of its kinetic energy on In, 35% on Se (18% on Se1 and 17% on Se2) and 26% on Sb; and the lowest mode of the waves that double the cell, at q = (1/2, 0, 0), is 23 cm⁻¹, moving the atoms mostly along c, with 54% of its kinetic energy on Se (28% on Se2 and 26% on Se1), 25% on Sb and 21% on In. Under 40 cm⁻¹ the fit can be off by tens of cm⁻¹, and can hide a weak instability.", "At 600 K its phonons are strongly damped. Heat then also shifts their frequencies, which is left out, and can change the value by a third or more.", "A separate calculation of its harmonic spectrum, by frozen waves, found no imaginary mode at its own wavevectors."]}, "run_times": {"this_property": ["Drawing of randomly displaced supercells: 1 s on 4 vCPUs (AMD EPYC).", "r²SCAN+rVV10 single point, 248 runs: from 13 s (18 atoms, 48 k-points) to 66 s (30 atoms, 42 k-points) on 16 vCPUs (AMD EPYC), summing to 90 min.", "phono3py and FourPhonon, phonon Boltzmann transport with three-phonon scattering and randomly sampled four-phonon processes, after a fit of force constants to given forces (6 atoms, 2,057 three-phonon q-points): 6.3 min on 16 vCPUs (AMD EPYC).", "Together these used 26 vCPU-hours."]}}